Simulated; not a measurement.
{"formula": "Mg2GaPN4", "space_group": "Pmn2_1", "property": "point defect", "of": {"defect": "N on Ga's site"}, "method": {"name": "r²SCAN supercell at one k-point, searched from several starting structures in PBEsol, corrected for its size, and set against HSE06's band edges", "program": "VASP 6.6.1, with our DFT code for the band edges and the permittivity, and pydefect 0.10.1 for the correction", "known_error": "This sort of defect wasn't checked systematically, but donors' levels deeper than 0.1 eV were 0.4 eV from measured ones on average, and anion vacancies' 0.6 eV; formation energies were 0.5 eV off for Schottky and Frenkel pairs, nearly all in halides, and a like calculation of neutral oxygen vacancies was 0.8 eV off."}, "notes": ["Charges from +2 to −2 were calculated, in a supercell of 64 atoms whose images lie 9.8 Å apart. There, at one mean-value k-point, away from Γ, VASP relaxed 20 defect structures with PBEsol, and then, with r²SCAN, the best at each charge that the defect held. A relaxation stops, often at its first step in the second functional, once it is predicted to gain under 4 meV more in the first or 8 meV in the second, and that gain is counted. One that runs out of steps may have up to 50 meV left. The size correction (after Kumagai and Oba) uses a static permittivity of 7.3 to 9.7 by axis.", "N₂ is taken as no richer than at 1000 K and 1 bar, and all else is at 0 K.", "The remaining notes are on the crystal's structure and ground state.", "The gap in r²SCAN is typically 20 to 30% too narrow, by our tests."], "caution": "Some of these results are doubtful; see the notes after them.", "structure": {"cell": {"a": 6.144, "b": 5.633, "c": 5.075}, "sites": [["Mg", "4b", 0.2479, 0.171, 0], ["Ga", "2a", 0, 0.3542, 0.4933], ["P", "2a", 0, 0.6644, 0.9904], ["N", "2a", 0, 0.3924, 0.1112], ["N", "2a", 0, 0.6553, 0.667], ["N", "4b", 0.2226, 0.8126, 0.089]], "relaxed_in": "r²SCAN", "starting_structure": "a calculated one from the Alexandria database"}, "values": {"host_band_gap_eV": 4.05, "stable_charges": null, "transition_levels": [{"charges": "+2/+1", "above_valence_band_eV": 0.77, "below_conduction_band_eV": 3.28}, {"charges": "+1/0", "above_valence_band_eV": 0.92, "below_conduction_band_eV": 3.13}, {"charges": "0/-1", "above_valence_band_eV": 2.13, "below_conduction_band_eV": 1.92}, {"charges": "-1/-2", "above_valence_band_eV": null, "below_conduction_band_eV": null}], "formation_energy_with_fermi_level_at_valence_band_top_eV": {"+2": 5.9, "+1": 6.67, "0": 7.59, "-1": 9.73, "-2": 12.93}, "formation_energy_with_fermi_level_in_mid_gap_eV": 7.59, "growth_for_these_energies": {"favours_the_defect": "most", "chemical_potentials_from_elements_at_0_K_eV": {"N": -1.03, "Ga": -0.28}, "in_equilibrium_with": ["the phases into which the crystal would decompose, in its place", "N₂ gas at 1000 K and 1 bar", "solid GaN from the Materials Project"]}, "opposite_growth": {"chemical_potentials_from_elements_at_0_K_eV": {"N": -1.31, "Ga": 0.0}, "in_equilibrium_with": ["the phases into which the crystal would decompose, in its place", "elemental Ga", "solid GaN from the Materials Project"], "adds_to_formation_energy_eV": 0.55}, "unpaired_electrons": {"+2": 0, "+1": 1, "0": 0, "-1": 1, "-2": 0}, "capture_of_a_carrier": {"charge_before": -1, "captures": "hole", "zero_phonon_line_eV": 2.13, "relaxation_energy_eV": 1.03, "mean_phonon_energy_meV": 59, "huang_rhys_factor": null, "classical_barrier_to_nonradiative_capture_eV": 0.3, "emission_peak_if_radiative_eV": 1.11, "emission_width_at_300_K_eV": 0.64}}, "ground_state": {"method": "r²SCAN", "program": "our DFT code", "energy_above_hull_meV_per_atom": 34, "magnetic_order": "none"}, "notes_on_the_results": {"notes": ["Aligned by the mean electrostatic potential, HSE06's valence-band top lies 0.68 eV below r²SCAN's, and its conduction-band bottom 0.24 eV above r²SCAN's, whose gap is 3.13 eV with the supercell's settings. Unless it is said below, a deep level stays put while those edges move, so its depth changes by that edge's shift.", "At a charge of +2, it has 3 N at 1.36 to 1.40 Å, where Ga had 4 N at 1.91 to 2.01 Å (of which 1 N is now 2.99 Å away), and lies 0.6 Å off the site. At a charge of +1, with one unpaired electron and 53% of the atoms' spin on one N, it has 3 N at 1.44 Å, where Ga had 4 N at 1.91 to 2.01 Å (of which 1 N is now 2.99 Å away), and lies 0.6 Å off the site. At a charge of 0, it has 2 N at 1.38 Å, where Ga had 4 N at 1.91 to 2.01 Å (of which 2 N are now 2.58 Å away), and lies 0.4 Å off the site. At a charge of −1, with one unpaired electron and 65% of the atoms' spin on one N, it has 2 N at 1.44 Å, where Ga had 4 N at 1.91 to 2.01 Å (of which 2 N are now 2.94 to 3.14 Å away), and lies 0.9 Å off the site. At a charge of −2, it has 2 N at 1.48 to 1.62 Å, where Ga had 4 N at 1.91 to 2.01 Å (of which 2 N are now 2.90 to 3.19 Å away), and lies 0.8 Å off the site, and one N atom has moved 0.8 Å away from the defect's site.", "These energies put the crystal 34 meV per atom above its competing phases of other formulas, so it is taken as level with them, which narrows the chemical potentials' range or fixes them.", "At a charge of −1 the defect can capture a hole from the valence-band top, which frees 2.13 eV. The atoms then move, by 7.8 amu^½ Å in mass-weighted distance, and give 1.03 eV to phonons, so the emission peaks at 1.11 eV. Of that relaxation, 0.22 eV is the correction for the cell's size, mostly for the ions' polarisation beyond it. The motion and its forces are only those within the cell. By the forces that set off that motion, the phonons' mean energy is 59 meV, and so the Huang–Rhys factor is 17. That makes the band 0.58 eV wide at half its height in the cold, and 0.64 eV at 300 K. The two states' parabolas cross 0.30 eV up, which is the classical barrier to capture without light. Any error in HSE06's gap passes into these energies. Stiff modes rule the phonons' mean energy, and far softer ones the atoms' motion, so that Huang–Rhys factor can't be trusted. The hole is taken from its band's edge, though by this method it first traps itself in this crystal, by perhaps 0.16 eV, which would lower the zero-phonon line by as much. In our tests in GaN, this method's emission peaks were 0.15 to 0.9 eV too low.", "A separate search, for the crystal's doping limits, found this defect lower, with a formation energy at the valence-band top of 15.91 eV at a charge of −3 and 19.89 eV at −4. So which charges are stable isn't settled, nor is any level or energy that this undercuts.", "These numbers aren't settled, and are only for information. The charges that came out stable are +2, +1, 0, −1 and −2. Counted from the valence-band top, the runs put the level (−1/−2) at 3.20 eV.", "The charge +1 is stable by only 0.08 eV, which is within this method's error, so it may not be stable at all. Only the nearest neighbours are listed, so longer bonds may be left out. HSE06 often makes so wide a gap too narrow, by a few tenths of an eV or, in the widest, by over 2 eV, so levels may lie further from one edge or both than is given, and one just inside the true gap may be missed. The edges' error also passes into the formation energies of charged states, and of those with a shallow or localised carrier."]}, "run_times": {"this_property": ["Our DFT code, r²SCAN single point (16 atoms, 54 k-points): 19 s on 4 vCPUs (Intel Xeon Platinum 8375C).", "Our DFT code, HSE06 single point with band energies (16 atoms, 36 k-points, bands at 1 k-point): 40 s on 16 vCPUs (AMD EPYC).", "Our DFT code, r²SCAN single point with band energies (16 atoms, 108 k-points, bands at 4 k-points): 10 s on 4 vCPUs (Intel Xeon 6975P-C).", "Our DFT code, r²SCAN DFPT Γ-point phonons, permittivity and Born charges with their ground state (16 atoms, 54 k-points, further k-points of its own for the field's response): 47 s on 16 vCPUs (AMD EPYC).", "pydefect, finite-size charge corrections, 20 runs: 2 to 3 s each on 4 vCPUs, summing to 52 s.", "Its runs, timed or not, include those on the perfect crystal, and any on an element, but not those behind its hull of competing phases."]}}